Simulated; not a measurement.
{"formula": "Y2MgZrO", "space_group": "P4/mmm", "property": "Bader charges", "method": {"name": "r²SCAN, with Bader's analysis of the density", "program": "our DFT code", "known_error": "In our tests on over 100 crystals, our DFT code's and VASP's mean charges of an element differed by 0.01 e in the median, and by about 0.3 e at most, in perchlorates, where our DFT code's match a calculation with all the electrons."}, "notes": ["A Bader charge is not an oxidation state: in a salt it's usually smaller, and in an alloy it also counts how the atoms share the space.", "Our own script averages the atoms' charges, and gives any maximum of the density on a bond between two like atoms of a non-metal or metalloid to those atoms.", "Electrons between the atoms, as in an electride, count as an atom's unless the density has a maximum there."], "structure": {"cell": {"a": 4.81, "c": 4.533}, "sites": [["Y", "2e", 0, 0.5, 0.5], ["Mg", "1a", 0, 0, 0], ["Zr", "1c", 0.5, 0.5, 0], ["O", "1d", 0.5, 0.5, 0.5]], "relaxed_in": "r²SCAN", "starting_structure": "a calculated one from the Alexandria database"}, "values": {"mean_charges_e": {"Y": 1.03, "Mg": 0.63, "Zr": -1.1, "O": -1.6}, "mean_basin_volumes_Å3": {"Y": 20.4, "Mg": 14.2, "Zr": 37.6, "O": 12.3}}, "ground_state": {"method": "r²SCAN", "program": "our DFT code", "energy_above_hull_meV_per_atom": 132, "magnetic_order": "none"}, "run_times": {"this_property": ["Our DFT code, r²SCAN single point with Bader charges (5 atoms, 800 k-points): 23 s on 4 vCPUs (Intel Xeon)."]}}